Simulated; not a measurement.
{"material": "amorphous Ge₀.₈Ba₀.₂O₁.₈ on GaN", "family": "amorphous insulators on GaN and silicon carbide", "design": {"channel": "GaN", "host": "Ge", "guest": "Ba", "share": 0.2, "nitrogen": 0}, "what": "one periodic stack of amorphous Ge₀.₈Ba₀.₂O₁.₈ and GaN(0001), with two interfaces", "formula": "Ba8Ga120Ge32H18N120O81", "method": "Quenched from the melt with the learned potential PET-MAD, and partly relaxed in r²SCAN with the channel's inner planes held. The barriers use this stack's line-up, HSE06 edges for the channel, and dielectric-dependent PBE0 edges for the vibrating glass. The channel is two mirrored halves, whose backs are capped with hydrogen and face each other across a gap.", "check_against_measurements": {"summary": "Barriers for holes were compared with 18 photoemission values from three groups, mostly of simple oxides on GaN. A change of insulator within one group's values was 0.63 eV off, against 1.03 eV for predicting no change, but among the metal oxides alone it was hardly better than predicting no change. Barriers for electrons failed the same check (1.6 eV off, no better than no change), and oxynitrides, the interface's own dipole and the other properties are unchecked.", "properties": {"barrier for holes": {"bar": "missed, with an error in a change of 0.63 eV, where 0.5 was allowed and predicting no change gives 1.03", "least_change_taken_as_resolved": "0.65 eV"}}, "failed": {"barrier for electrons": "an error in a change of 1.63 eV, against a bar of 0.50 and 1.60 for predicting no change"}}, "known_limit": "Against 12 measured cases on GaN and SiC, ten of this method's conduction edges were within about 0.8 eV, as often high as low. MgO's was about 3 eV too low, and that of an oxide of Al and Ti 1.5 eV too high. So a change in the barrier for electrons between insulators was no better than predicting none.", "caveats": ["By our own rule, a cell is partly crystallised if its cations' strongest Bragg peak is over half a perfect crystal's. Glassy ones have 0.15 to 0.4 of it, and some lie between.", "The hybrid's gaps of these glasses can miss those of real films by about 2 eV either way. Silica's is 9.9 eV against a measured 8.9 (Afanas'ev and Stesmans, 2000), and MgO's barriers on GaN are 2.3 eV for holes and 0.1 for electrons, against a measured 1.2 and 2.8 (Supardan and colleagues, 2019)."], "quench_ps": 13.8, "partly_crystallised": false, "strongest_bragg_peak_of_the_cations": 0.185, "barriers_ev": {"electrons": 1.719, "holes": 1.141}, "r2scan_gap_at_one_k_point_ev": 1.866, "largest_force_left_ev_angstrom": 0.071, "structure_from_learned_potential": {"lattice_angstrom": [[9.567, 5.524, 0.0], [-9.567, 5.524, 0.0], [0.0, 0.0, 49.519]], "sites_fractional": [["Ga", 0.0033, 0.5012, 0.5662], ["Ga", 0.1665, 0.8301, 0.5661], ["Ga", 0.0059, 0.0045, 0.5682], ["Ga", 0.1689, 0.3365, 0.5669], ["Ga", 0.3369, 0.6675, 0.5662], ["Ga", 0.3354, 0.1692, 0.5648], ["Ga", 0.499, 0.4959, 0.5656], ["Ga", 0.6678, 0.8346, 0.5685], ["Ga", 0.5, 0.002, 0.5685], ["Ga", 0.6684, 0.333, 0.5649], ["Ga", 0.834, 0.6683, 0.5595], ["Ga", 0.8385, 0.1704, 0.5682], ["N", 0.1696, 0.6668, 0.5534], ["N", 0.3328, 0.9985, 0.5538], ["N", 0.1678, 0.1693, 0.5536], ["N", 0.3348, 0.5001, 0.5529], ["N", 0.5042, 0.8384, 0.5543], ["N", 0.5031, 0.334, 0.5523], ["N", 0.6667, 0.668, 0.5534], ["N", 0.836, 0.0001, 0.5556], ["N", 0.6692, 0.1644, 0.5541], ["N", 0.8358, 0.5021, 0.5532], ["N", 0.0014, 0.836, 0.5532], ["N", 0.0012, 0.334, 0.553], ["Ga", 0.1674, 0.6665, 0.5142], ["Ga", 0.3341, 0.9998, 0.5144], ["Ga", 0.1665, 0.1675, 0.5143], ["Ga", 0.3326, 0.4996, 0.5141], ["Ga", 0.5007, 0.8346, 0.5148], ["Ga", 0.5002, 0.3336, 0.5135], ["Ga", 0.6648, 0.6672, 0.5135], ["Ga", 0.8336, 0.0001, 0.5153], ["Ga", 0.667, 0.1649, 0.5146], ["Ga", 0.8339, 0.4987, 0.5132], ["Ga", 0.0021, 0.8359, 0.5135], ["Ga", 0.0001, 0.3327, 0.5142], ["N", 0.0, 0.5, 0.5012], ["N", 0.1667, 0.8333, 0.5012], ["N", 0.0, 0.0, 0.5012], ["N", 0.1667, 0.3333, 0.5012], ["N", 0.3333, 0.6667, 0.5012], ["N", 0.3333, 0.1667, 0.5012], ["N", 0.5, 0.5, 0.5012], ["N", 0.6667, 0.8333, 0.5012], ["N", 0.5, 0.0, 0.5012], ["N", 0.6667, 0.3333, 0.5012], ["N", 0.8333, 0.6667, 0.5012], ["N", 0.8333, 0.1667, 0.5012], ["Ga", 0.0, 0.5, 0.4617], ["Ga", 0.1667, 0.8333, 0.4617], ["Ga", 0.0, 0.0, 0.4617], ["Ga", 0.1667, 0.3333, 0.4617], ["Ga", 0.3333, 0.6667, 0.4617], ["Ga", 0.3333, 0.1667, 0.4617], ["Ga", 0.5, 0.5, 0.4617], ["Ga", 0.6667, 0.8333, 0.4617], ["Ga", 0.5, 0.0, 0.4617], ["Ga", 0.6667, 0.3333, 0.4617], ["Ga", 0.8333, 0.6667, 0.4617], ["Ga", 0.8333, 0.1667, 0.4617], ["N", 0.1667, 0.6667, 0.4488], ["N", 0.3333, 1.0, 0.4488], ["N", 0.1667, 0.1667, 0.4488], ["N", 0.3333, 0.5, 0.4488], ["N", 0.5, 0.8333, 0.4488], ["N", 0.5, 0.3333, 0.4488], ["N", 0.6667, 0.6667, 0.4488], ["N", 0.8333, 1.0, 0.4488], ["N", 0.6667, 0.1667, 0.4488], ["N", 0.8333, 0.5, 0.4488], ["N", 0.0, 0.8333, 0.4488], ["N", 1.0, 0.3333, 0.4488], ["Ga", 0.1667, 0.6667, 0.4093], ["Ga", 0.3333, 1.0, 0.4093], ["Ga", 0.1667, 0.1667, 0.4093], ["Ga", 0.3333, 0.5, 0.4093], ["Ga", 0.5, 0.8333, 0.4093], ["Ga", 0.5, 0.3333, 0.4093], ["Ga", 0.6667, 0.6667, 0.4093], ["Ga", 0.8333, 1.0, 0.4093], ["Ga", 0.6667, 0.1667, 0.4093], ["Ga", 0.8333, 0.5, 0.4093], ["Ga", 0.0, 0.8333, 0.4093], ["Ga", 1.0, 0.3333, 0.4093], ["N", 0.0, 0.5, 0.3963], ["N", 0.1667, 0.8333, 0.3963], ["N", 0.0, 0.0, 0.3963], ["N", 0.1667, 0.3333, 0.3963], ["N", 0.3333, 0.6667, 0.3963], ["N", 0.3333, 0.1667, 0.3963], ["N", 0.5, 0.5, 0.3963], ["N", 0.6667, 0.8333, 0.3963], ["N", 0.5, 0.0, 0.3963], ["N", 0.6667, 0.3333, 0.3963], ["N", 0.8333, 0.6667, 0.3963], ["N", 0.8333, 0.1667, 0.3963], ["Ga", 0.0, 0.5, 0.3568], ["Ga", 0.1667, 0.8333, 0.3568], ["Ga", 0.0, 0.0, 0.3568], ["Ga", 0.1667, 0.3333, 0.3568], ["Ga", 0.3333, 0.6667, 0.3568], ["Ga", 0.3333, 0.1667, 0.3568], ["Ga", 0.5, 0.5, 0.3568], ["Ga", 0.6667, 0.8333, 0.3568], ["Ga", 0.5, 0.0, 0.3568], ["Ga", 0.6667, 0.3333, 0.3568], ["Ga", 0.8333, 0.6667, 0.3568], ["Ga", 0.8333, 0.1667, 0.3568], ["N", 0.1667, 0.6667, 0.3439], ["N", 0.3333, 1.0, 0.3439], ["N", 0.1667, 0.1667, 0.3439], ["N", 0.3333, 0.5, 0.3439], ["N", 0.5, 0.8333, 0.3439], ["N", 0.5, 0.3333, 0.3439], ["N", 0.6667, 0.6667, 0.3439], ["N", 0.8333, 1.0, 0.3439], ["N", 0.6667, 0.1667, 0.3439], ["N", 0.8333, 0.5, 0.3439], ["N", 0.0, 0.8333, 0.3439], ["N", 1.0, 0.3333, 0.3439], ["H", 0.3333, 1.0, 0.3233], ["H", 0.1667, 0.1667, 0.3233], ["H", 0.3333, 0.5, 0.3233], ["H", 0.5, 0.8333, 0.3233], ["H", 0.6667, 0.6667, 0.3233], ["H", 0.6667, 0.1667, 0.3233], ["H", 0.8333, 0.5, 0.3233], ["H", 0.0, 0.8333, 0.3233], ["H", 1.0, 0.3333, 0.3233], ["Ga", 0.0015, 0.5059, 0.997], ["Ga", 0.1655, 0.8329, 0.9994], ["Ga", 0.0018, 0.9993, 0.0015], ["Ga", 0.1647, 0.3332, 0.0009], ["Ga", 0.3343, 0.6672, 1.0], ["Ga", 0.3331, 0.1667, 0.0011], ["Ga", 0.4981, 0.5001, 0.9995], ["Ga", 0.6631, 0.8306, 0.9991], ["Ga", 0.4982, 0.9957, 0.998], ["Ga", 0.6638, 0.3323, 0.9994], ["Ga", 0.8305, 0.6675, 0.0005], ["Ga", 0.8335, 0.167, 0.0059], ["N", 0.166, 0.6667, 0.0124], ["N", 0.334, 0.0006, 0.012], ["N", 0.1665, 0.1659, 0.0137], ["N", 0.3308, 0.4978, 0.0129], ["N", 0.5, 0.8339, 0.0139], ["N", 0.4983, 0.3327, 0.0134], ["N", 0.6631, 0.6658, 0.0131], ["N", 0.8344, 0.9995, 0.0125], ["N", 0.6648, 0.1648, 0.0123], ["N", 0.8319, 0.4988, 0.0117], ["N", 0.9994, 0.8335, 0.014], ["N", 0.9982, 0.3376, 0.0126], ["Ga", 0.1667, 0.6666, 0.0518], ["Ga", 0.3335, 0.9996, 0.0519], ["Ga", 0.1671, 0.1666, 0.0528], ["Ga", 0.334, 0.5005, 0.0522], ["Ga", 0.4999, 0.8334, 0.0523], ["Ga", 0.4999, 0.3338, 0.0524], ["Ga", 0.666, 0.6664, 0.0522], ["Ga", 0.833, 0.998, 0.0529], ["Ga", 0.6642, 0.166, 0.0525], ["Ga", 0.8336, 0.4999, 0.0515], ["Ga", 0.0003, 0.8329, 0.0527], ["Ga", 0.0013, 0.3361, 0.0527], ["N", 0.0, 0.5, 0.0654], ["N", 0.1667, 0.8333, 0.0654], ["N", 0.0, 0.0, 0.0654], ["N", 0.1667, 0.3333, 0.0654], ["N", 0.3333, 0.6667, 0.0654], ["N", 0.3333, 0.1667, 0.0654], ["N", 0.5, 0.5, 0.0654], ["N", 0.6667, 0.8333, 0.0654], ["N", 0.5, 0.0, 0.0654], ["N", 0.6667, 0.3333, 0.0654], ["N", 0.8333, 0.6667, 0.0654], ["N", 0.8333, 0.1667, 0.0654], ["Ga", 0.0, 0.5, 0.1049], ["Ga", 0.1667, 0.8333, 0.1049], ["Ga", 0.0, 0.0, 0.1049], ["Ga", 0.1667, 0.3333, 0.1049], ["Ga", 0.3333, 0.6667, 0.1049], ["Ga", 0.3333, 0.1667, 0.1049], ["Ga", 0.5, 0.5, 0.1049], ["Ga", 0.6667, 0.8333, 0.1049], ["Ga", 0.5, 0.0, 0.1049], ["Ga", 0.6667, 0.3333, 0.1049], ["Ga", 0.8333, 0.6667, 0.1049], ["Ga", 0.8333, 0.1667, 0.1049], ["N", 0.1667, 0.6667, 0.1178], ["N", 0.3333, 1.0, 0.1178], ["N", 0.1667, 0.1667, 0.1178], ["N", 0.3333, 0.5, 0.1178], ["N", 0.5, 0.8333, 0.1178], ["N", 0.5, 0.3333, 0.1178], ["N", 0.6667, 0.6667, 0.1178], ["N", 0.8333, 1.0, 0.1178], ["N", 0.6667, 0.1667, 0.1178], ["N", 0.8333, 0.5, 0.1178], ["N", 0.0, 0.8333, 0.1178], ["N", 1.0, 0.3333, 0.1178], ["Ga", 0.1667, 0.6667, 0.1573], ["Ga", 0.3333, 1.0, 0.1573], ["Ga", 0.1667, 0.1667, 0.1573], ["Ga", 0.3333, 0.5, 0.1573], ["Ga", 0.5, 0.8333, 0.1573], ["Ga", 0.5, 0.3333, 0.1573], ["Ga", 0.6667, 0.6667, 0.1573], ["Ga", 0.8333, 1.0, 0.1573], ["Ga", 0.6667, 0.1667, 0.1573], ["Ga", 0.8333, 0.5, 0.1573], ["Ga", 0.0, 0.8333, 0.1573], ["Ga", 1.0, 0.3333, 0.1573], ["N", 0.0, 0.5, 0.1703], ["N", 0.1667, 0.8333, 0.1703], ["N", 0.0, 0.0, 0.1703], ["N", 0.1667, 0.3333, 0.1703], ["N", 0.3333, 0.6667, 0.1703], ["N", 0.3333, 0.1667, 0.1703], ["N", 0.5, 0.5, 0.1703], ["N", 0.6667, 0.8333, 0.1703], ["N", 0.5, 0.0, 0.1703], ["N", 0.6667, 0.3333, 0.1703], ["N", 0.8333, 0.6667, 0.1703], ["N", 0.8333, 0.1667, 0.1703], ["Ga", 0.0, 0.5, 0.2098], ["Ga", 0.1667, 0.8333, 0.2098], ["Ga", 0.0, 0.0, 0.2098], ["Ga", 0.1667, 0.3333, 0.2098], ["Ga", 0.3333, 0.6667, 0.2098], ["Ga", 0.3333, 0.1667, 0.2098], ["Ga", 0.5, 0.5, 0.2098], ["Ga", 0.6667, 0.8333, 0.2098], ["Ga", 0.5, 0.0, 0.2098], ["Ga", 0.6667, 0.3333, 0.2098], ["Ga", 0.8333, 0.6667, 0.2098], ["Ga", 0.8333, 0.1667, 0.2098], ["N", 0.1667, 0.6667, 0.2227], ["N", 0.3333, 1.0, 0.2227], ["N", 0.1667, 0.1667, 0.2227], ["N", 0.3333, 0.5, 0.2227], ["N", 0.5, 0.8333, 0.2227], ["N", 0.5, 0.3333, 0.2227], ["N", 0.6667, 0.6667, 0.2227], ["N", 0.8333, 1.0, 0.2227], ["N", 0.6667, 0.1667, 0.2227], ["N", 0.8333, 0.5, 0.2227], ["N", 0.0, 0.8333, 0.2227], ["N", 1.0, 0.3333, 0.2227], ["H", 0.3333, 1.0, 0.2433], ["H", 0.1667, 0.1667, 0.2433], ["H", 0.3333, 0.5, 0.2433], ["H", 0.5, 0.8333, 0.2433], ["H", 0.6667, 0.6667, 0.2433], ["H", 0.6667, 0.1667, 0.2433], ["H", 0.8333, 0.5, 0.2433], ["H", 0.0, 0.8333, 0.2433], ["H", 1.0, 0.3333, 0.2433], ["O", 0.4814, 0.006, 0.6065], ["O", 0.8097, 0.6765, 0.6873], ["O", 0.7606, 0.4048, 0.6895], ["Ge", 0.499, 0.6496, 0.6162], ["O", 0.7653, 0.289, 0.8243], ["O", 0.5067, 0.3263, 0.9148], ["Ge", 0.416, 0.1038, 0.6219], ["Ge", 0.9939, 0.8255, 0.9501], ["O", 0.8954, 0.1715, 0.9024], ["Ge", 0.4128, 0.488, 0.7108], ["Ge", 0.103, 0.9162, 0.622], ["O", 0.1299, 0.4452, 0.9181], ["Ge", 0.1599, 0.1738, 0.9493], ["Ge", 0.0842, 0.28, 0.698], ["O", 0.4899, 0.9716, 0.9616], ["O", 0.5141, 0.0178, 0.8341], ["O", 0.2029, 0.7163, 0.9183], ["Ge", 0.0687, 0.2853, 0.9021], ["Ge", 0.4101, 0.9713, 0.7447], ["Ge", 0.4282, 0.2589, 0.8383], ["O", 0.4994, 0.5031, 0.6022], ["O", 0.9768, 0.607, 0.7492], ["O", 0.733, 0.3284, 0.7663], ["Ba", 0.6922, 0.1513, 0.8804], ["O", 0.1412, 0.3243, 0.8693], ["Ge", 0.2811, 0.6767, 0.8152], ["O", 0.1436, 0.8345, 0.963], ["O", 0.753, 0.5351, 0.6363], ["O", 0.6541, 0.8069, 0.6057], ["O", 0.2325, 0.7862, 0.8323], ["O", 0.9634, 0.3474, 0.7009], ["Ge", 0.3406, 0.7492, 0.8967], ["O", 0.4391, 0.4993, 0.8813], ["Ba", 0.2109, 0.3272, 0.7838], ["O", 0.239, 0.8302, 0.7386], ["O", 0.7402, 0.9272, 0.702], ["O", 0.3378, 0.3484, 0.8353], ["O", 0.1307, 0.8009, 0.6025], ["O", 0.5293, 0.4586, 0.6906], ["O", 0.4803, 0.6628, 0.7192], ["O", 0.1894, 0.6375, 0.7842], ["O", 0.7986, 0.2975, 0.6473], ["O", 0.6215, 0.2966, 0.9634], ["O", 0.9687, 0.76, 0.8633], ["O", 0.3567, 0.6705, 0.9638], ["Ge", 0.4983, 0.8237, 0.9508], ["Ge", 0.6986, 0.5094, 0.7019], ["Ba", 0.0151, 0.0101, 0.8545], ["O", 0.3848, 0.3715, 0.7381], ["O", 0.8386, 0.1031, 0.8439], ["O", 0.1221, 0.2882, 0.9655], ["Ge", 0.8397, 0.1795, 0.814], ["O", 0.7662, 0.5316, 0.7946], ["Ba", 0.2758, 0.7107, 0.6499], ["O", 0.9983, 0.5131, 0.9604], ["O", 0.2249, 0.1005, 0.7581], ["O", 0.9614, 0.2635, 0.7897], ["O", 0.8387, 0.7043, 0.9647], ["O", 0.022, 0.158, 0.6719], ["O", 0.5094, 0.2705, 0.8071], ["O", 0.7028, 0.5373, 0.7367], ["Ge", 0.301, 0.4685, 0.8583], ["Ge", 0.8845, 0.6545, 0.6578], ["O", 0.9761, 0.8241, 0.9156], ["O", 0.5368, 0.9291, 0.7346], ["Ge", 0.0657, 0.9799, 0.7766], ["O", 0.4222, 0.9806, 0.7803], ["O", 0.6581, 0.8485, 0.9629], ["O", 0.4961, 0.811, 0.9152], ["O", 0.3607, 0.6717, 0.6025], ["Ba", 0.7557, 0.0048, 0.649], ["O", 0.5012, 0.4816, 0.9627], ["Ge", 0.5597, 0.8391, 0.7059], ["O", 0.3095, 0.6329, 0.8704], ["Ge", 0.8051, 0.5136, 0.7605], ["O", 0.871, 0.1855, 0.6053], ["O", 0.9266, 0.5382, 0.9066], ["O", 0.3089, 0.0803, 0.8477], ["Ge", 0.1289, 0.7341, 0.766], ["O", 0.5168, 0.2351, 0.6463], ["O", 0.7187, 0.5965, 0.8944], ["Ba", 0.9907, 0.9467, 0.7065], ["O", 0.3803, 0.9139, 0.8817], ["O", 0.1593, 0.3465, 0.6039], ["O", 0.2602, 0.9971, 0.6414], ["O", 0.2568, 0.4321, 0.6922], ["O", 0.4505, 0.1327, 0.7309], ["Ge", 0.3217, 0.1879, 0.7291], ["O", 0.083, 0.0735, 0.8055], ["Ge", 0.011, 0.3504, 0.6167], ["Ge", 0.0628, 0.5519, 0.9278], ["O", 0.254, 0.5146, 0.8256], ["O", 0.9917, 0.4851, 0.6026], ["O", 0.0289, 0.0035, 0.9622], ["O", 0.9261, 0.9265, 0.7556], ["O", 0.4902, 0.8688, 0.6773], ["O", 0.1578, 0.1947, 0.9149], ["Ge", 0.9047, 0.6764, 0.8928], ["O", 0.5648, 0.3364, 0.8625], ["O", 0.0289, 0.0006, 0.605], ["O", 0.4612, 0.7733, 0.8073], ["O", 0.0693, 0.217, 0.7302], ["O", 0.9748, 0.8276, 0.6474], ["Ge", 0.6893, 0.3475, 0.8008], ["O", 0.3385, 0.1751, 0.6015], ["O", 0.3249, 0.1921, 0.9614], ["O", 0.6527, 0.3062, 0.6007], ["O", 0.7012, 0.045, 0.7927], ["O", 0.0932, 0.8386, 0.7864], ["O", 0.4548, 0.6148, 0.6492], ["Ba", 0.8185, 0.1349, 0.7444], ["Ge", 0.687, 0.353, 0.6338], ["Ge", 0.9215, 0.4114, 0.6724], ["O", 0.0023, 0.5979, 0.6662], ["Ge", 0.5289, 0.9523, 0.8023], ["O", 0.2521, 0.1565, 0.6976], ["Ge", 0.5613, 0.4492, 0.8882], ["Ge", 0.5038, 0.3386, 0.9496], ["O", 0.0623, 0.4091, 0.6502], ["Ge", 0.3456, 0.9416, 0.8488], ["Ba", 0.3057, 0.3185, 0.6474]]}, "structure_after_r2scan": {"lattice_angstrom": [[9.567, 5.524, 0.0], [-9.567, 5.524, 0.0], [0.0, 0.0, 49.519]], "sites_fractional": [["Ga", 0.0024, 0.5002, 0.5663], ["Ga", 0.1656, 0.8291, 0.5661], ["Ga", 0.0047, 0.0031, 0.5682], ["Ga", 0.1684, 0.3358, 0.567], ["Ga", 0.3359, 0.6663, 0.5664], ["Ga", 0.3344, 0.1682, 0.565], ["Ga", 0.4986, 0.4953, 0.5657], ["Ga", 0.6668, 0.8333, 0.5687], ["Ga", 0.4986, 0.0006, 0.5686], ["Ga", 0.6675, 0.3317, 0.5653], ["Ga", 0.8336, 0.6677, 0.56], ["Ga", 0.8377, 0.1692, 0.5682], ["N", 0.1689, 0.6658, 0.5535], ["N", 0.332, 0.9978, 0.5538], ["N", 0.167, 0.1684, 0.5537], ["N", 0.3342, 0.4993, 0.5529], ["N", 0.5033, 0.8374, 0.5544], ["N", 0.5024, 0.333, 0.5525], ["N", 0.6663, 0.6674, 0.5534], ["N", 0.835, 0.999, 0.5557], ["N", 0.6682, 0.1632, 0.5542], ["N", 0.8347, 0.5008, 0.5534], ["N", 0.0009, 0.8353, 0.5531], ["N", 0.0006, 0.3331, 0.553], ["Ga", 0.1674, 0.6664, 0.5143], ["Ga", 0.3341, 0.9998, 0.5145], ["Ga", 0.1665, 0.1675, 0.5144], ["Ga", 0.3325, 0.4995, 0.5141], ["Ga", 0.5006, 0.8346, 0.515], ["Ga", 0.5001, 0.3335, 0.5137], ["Ga", 0.6648, 0.6672, 0.5137], ["Ga", 0.8335, 0.0, 0.5154], ["Ga", 0.6668, 0.1648, 0.5148], ["Ga", 0.8337, 0.4986, 0.5135], ["Ga", 0.0019, 0.8358, 0.5135], ["Ga", 0.0001, 0.3326, 0.5143], ["N", 0.0, 0.5, 0.5012], ["N", 0.1667, 0.8333, 0.5012], ["N", 0.0, 0.0, 0.5012], ["N", 0.1667, 0.3333, 0.5012], ["N", 0.3333, 0.6667, 0.5012], ["N", 0.3333, 0.1667, 0.5012], ["N", 0.5, 0.5, 0.5012], ["N", 0.6667, 0.8333, 0.5012], ["N", 0.5, 0.0, 0.5012], ["N", 0.6667, 0.3333, 0.5012], ["N", 0.8333, 0.6667, 0.5012], ["N", 0.8333, 0.1667, 0.5012], ["Ga", 0.0, 0.5, 0.4617], ["Ga", 0.1667, 0.8333, 0.4617], ["Ga", 0.0, 0.0, 0.4617], ["Ga", 0.1667, 0.3333, 0.4617], ["Ga", 0.3333, 0.6667, 0.4617], ["Ga", 0.3333, 0.1667, 0.4617], ["Ga", 0.5, 0.5, 0.4617], ["Ga", 0.6667, 0.8333, 0.4617], ["Ga", 0.5, 0.0, 0.4617], ["Ga", 0.6667, 0.3333, 0.4617], ["Ga", 0.8333, 0.6667, 0.4617], ["Ga", 0.8333, 0.1667, 0.4617], ["N", 0.1667, 0.6667, 0.4488], ["N", 0.3333, 1.0, 0.4488], ["N", 0.1667, 0.1667, 0.4488], ["N", 0.3333, 0.5, 0.4488], ["N", 0.5, 0.8333, 0.4488], ["N", 0.5, 0.3333, 0.4488], ["N", 0.6667, 0.6667, 0.4488], ["N", 0.8333, 1.0, 0.4488], ["N", 0.6667, 0.1667, 0.4488], ["N", 0.8333, 0.5, 0.4488], ["N", 0.0, 0.8333, 0.4488], ["N", 1.0, 0.3333, 0.4488], ["Ga", 0.1667, 0.6667, 0.4093], ["Ga", 0.3333, 1.0, 0.4093], ["Ga", 0.1667, 0.1667, 0.4093], ["Ga", 0.3333, 0.5, 0.4093], ["Ga", 0.5, 0.8333, 0.4093], ["Ga", 0.5, 0.3333, 0.4093], ["Ga", 0.6667, 0.6667, 0.4093], ["Ga", 0.8333, 1.0, 0.4093], ["Ga", 0.6667, 0.1667, 0.4093], ["Ga", 0.8333, 0.5, 0.4093], ["Ga", 0.0, 0.8333, 0.4093], ["Ga", 1.0, 0.3333, 0.4093], ["N", 0.0, 0.5, 0.3963], ["N", 0.1667, 0.8333, 0.3963], ["N", 0.0, 0.0, 0.3963], ["N", 0.1667, 0.3333, 0.3963], ["N", 0.3333, 0.6667, 0.3963], ["N", 0.3333, 0.1667, 0.3963], ["N", 0.5, 0.5, 0.3963], ["N", 0.6667, 0.8333, 0.3963], ["N", 0.5, 0.0, 0.3963], ["N", 0.6667, 0.3333, 0.3963], ["N", 0.8333, 0.6667, 0.3963], ["N", 0.8333, 0.1667, 0.3963], ["Ga", 0.0, 0.5, 0.3568], ["Ga", 0.1667, 0.8333, 0.3568], ["Ga", 0.0, 0.0, 0.3568], ["Ga", 0.1667, 0.3333, 0.3568], ["Ga", 0.3333, 0.6667, 0.3568], ["Ga", 0.3333, 0.1667, 0.3568], ["Ga", 0.5, 0.5, 0.3568], ["Ga", 0.6667, 0.8333, 0.3568], ["Ga", 0.5, 0.0, 0.3568], ["Ga", 0.6667, 0.3333, 0.3568], ["Ga", 0.8333, 0.6667, 0.3568], ["Ga", 0.8333, 0.1667, 0.3568], ["N", 0.1667, 0.6667, 0.3439], ["N", 0.3333, 1.0, 0.3439], ["N", 0.1667, 0.1667, 0.3439], ["N", 0.3333, 0.5, 0.3439], ["N", 0.5, 0.8333, 0.3439], ["N", 0.5, 0.3333, 0.3439], ["N", 0.6667, 0.6667, 0.3439], ["N", 0.8333, 1.0, 0.3439], ["N", 0.6667, 0.1667, 0.3439], ["N", 0.8333, 0.5, 0.3439], ["N", 0.0, 0.8333, 0.3439], ["N", 1.0, 0.3333, 0.3439], ["H", 0.3333, 1.0, 0.3233], ["H", 0.1667, 0.1667, 0.3233], ["H", 0.3333, 0.5, 0.3233], ["H", 0.5, 0.8333, 0.3233], ["H", 0.6667, 0.6667, 0.3233], ["H", 0.6667, 0.1667, 0.3233], ["H", 0.8333, 0.5, 0.3233], ["H", 0.0, 0.8333, 0.3233], ["H", 1.0, 0.3333, 0.3233], ["Ga", 0.0028, 0.5066, 0.9973], ["Ga", 0.1667, 0.8335, 0.9996], ["Ga", 0.0028, 0.9999, 0.0014], ["Ga", 0.1654, 0.3334, 0.0011], ["Ga", 0.3351, 0.6683, 0.9998], ["Ga", 0.3344, 0.168, 0.0011], ["Ga", 0.4993, 0.5018, 0.9998], ["Ga", 0.6641, 0.8318, 0.999], ["Ga", 0.4996, 0.997, 0.9982], ["Ga", 0.6647, 0.3339, 0.9997], ["Ga", 0.8318, 0.6686, 0.0004], ["Ga", 0.8347, 0.1685, 0.0054], ["N", 0.1673, 0.6677, 0.0125], ["N", 0.3351, 0.0016, 0.0121], ["N", 0.1675, 0.1662, 0.0138], ["N", 0.3315, 0.499, 0.0129], ["N", 0.5011, 0.8347, 0.0139], ["N", 0.499, 0.334, 0.0136], ["N", 0.6649, 0.6674, 0.0131], ["N", 0.8354, 0.0007, 0.0123], ["N", 0.6661, 0.1665, 0.0123], ["N", 0.8334, 0.5002, 0.0118], ["N", 0.0006, 0.8346, 0.014], ["N", 0.9995, 0.3385, 0.0128], ["Ga", 0.1669, 0.6668, 0.0518], ["Ga", 0.3335, 0.9998, 0.0518], ["Ga", 0.1672, 0.1666, 0.0528], ["Ga", 0.3339, 0.5007, 0.0522], ["Ga", 0.4999, 0.8334, 0.0523], ["Ga", 0.4998, 0.3338, 0.0525], ["Ga", 0.6662, 0.6666, 0.0522], ["Ga", 0.8331, 0.9981, 0.0527], ["Ga", 0.6645, 0.1662, 0.0525], ["Ga", 0.8338, 0.5002, 0.0516], ["Ga", 0.0004, 0.833, 0.0527], ["Ga", 0.0013, 0.3362, 0.0527], ["N", 0.0, 0.5, 0.0654], ["N", 0.1667, 0.8333, 0.0654], ["N", 0.0, 0.0, 0.0654], ["N", 0.1667, 0.3333, 0.0654], ["N", 0.3333, 0.6667, 0.0654], ["N", 0.3333, 0.1667, 0.0654], ["N", 0.5, 0.5, 0.0654], ["N", 0.6667, 0.8333, 0.0654], ["N", 0.5, 0.0, 0.0654], ["N", 0.6667, 0.3333, 0.0654], ["N", 0.8333, 0.6667, 0.0654], ["N", 0.8333, 0.1667, 0.0654], ["Ga", 0.0, 0.5, 0.1049], ["Ga", 0.1667, 0.8333, 0.1049], ["Ga", 0.0, 0.0, 0.1049], ["Ga", 0.1667, 0.3333, 0.1049], ["Ga", 0.3333, 0.6667, 0.1049], ["Ga", 0.3333, 0.1667, 0.1049], ["Ga", 0.5, 0.5, 0.1049], ["Ga", 0.6667, 0.8333, 0.1049], ["Ga", 0.5, 0.0, 0.1049], ["Ga", 0.6667, 0.3333, 0.1049], ["Ga", 0.8333, 0.6667, 0.1049], ["Ga", 0.8333, 0.1667, 0.1049], ["N", 0.1667, 0.6667, 0.1178], ["N", 0.3333, 1.0, 0.1178], ["N", 0.1667, 0.1667, 0.1178], ["N", 0.3333, 0.5, 0.1178], ["N", 0.5, 0.8333, 0.1178], ["N", 0.5, 0.3333, 0.1178], ["N", 0.6667, 0.6667, 0.1178], ["N", 0.8333, 1.0, 0.1178], ["N", 0.6667, 0.1667, 0.1178], ["N", 0.8333, 0.5, 0.1178], ["N", 0.0, 0.8333, 0.1178], ["N", 1.0, 0.3333, 0.1178], ["Ga", 0.1667, 0.6667, 0.1573], ["Ga", 0.3333, 1.0, 0.1573], ["Ga", 0.1667, 0.1667, 0.1573], ["Ga", 0.3333, 0.5, 0.1573], ["Ga", 0.5, 0.8333, 0.1573], ["Ga", 0.5, 0.3333, 0.1573], ["Ga", 0.6667, 0.6667, 0.1573], ["Ga", 0.8333, 1.0, 0.1573], ["Ga", 0.6667, 0.1667, 0.1573], ["Ga", 0.8333, 0.5, 0.1573], ["Ga", 0.0, 0.8333, 0.1573], ["Ga", 1.0, 0.3333, 0.1573], ["N", 0.0, 0.5, 0.1703], ["N", 0.1667, 0.8333, 0.1703], ["N", 0.0, 0.0, 0.1703], ["N", 0.1667, 0.3333, 0.1703], ["N", 0.3333, 0.6667, 0.1703], ["N", 0.3333, 0.1667, 0.1703], ["N", 0.5, 0.5, 0.1703], ["N", 0.6667, 0.8333, 0.1703], ["N", 0.5, 0.0, 0.1703], ["N", 0.6667, 0.3333, 0.1703], ["N", 0.8333, 0.6667, 0.1703], ["N", 0.8333, 0.1667, 0.1703], ["Ga", 0.0, 0.5, 0.2098], ["Ga", 0.1667, 0.8333, 0.2098], ["Ga", 0.0, 0.0, 0.2098], ["Ga", 0.1667, 0.3333, 0.2098], ["Ga", 0.3333, 0.6667, 0.2098], ["Ga", 0.3333, 0.1667, 0.2098], ["Ga", 0.5, 0.5, 0.2098], ["Ga", 0.6667, 0.8333, 0.2098], ["Ga", 0.5, 0.0, 0.2098], ["Ga", 0.6667, 0.3333, 0.2098], ["Ga", 0.8333, 0.6667, 0.2098], ["Ga", 0.8333, 0.1667, 0.2098], ["N", 0.1667, 0.6667, 0.2227], ["N", 0.3333, 1.0, 0.2227], ["N", 0.1667, 0.1667, 0.2227], ["N", 0.3333, 0.5, 0.2227], ["N", 0.5, 0.8333, 0.2227], ["N", 0.5, 0.3333, 0.2227], ["N", 0.6667, 0.6667, 0.2227], ["N", 0.8333, 1.0, 0.2227], ["N", 0.6667, 0.1667, 0.2227], ["N", 0.8333, 0.5, 0.2227], ["N", 0.0, 0.8333, 0.2227], ["N", 1.0, 0.3333, 0.2227], ["H", 0.3333, 1.0, 0.2433], ["H", 0.1667, 0.1667, 0.2433], ["H", 0.3333, 0.5, 0.2433], ["H", 0.5, 0.8333, 0.2433], ["H", 0.6667, 0.6667, 0.2433], ["H", 0.6667, 0.1667, 0.2433], ["H", 0.8333, 0.5, 0.2433], ["H", 0.0, 0.8333, 0.2433], ["H", 1.0, 0.3333, 0.2433], ["O", 0.4751, 0.0002, 0.6065], ["O", 0.8055, 0.6711, 0.6877], ["O", 0.7579, 0.3999, 0.6898], ["Ge", 0.4976, 0.6463, 0.6164], ["O", 0.7654, 0.2874, 0.8254], ["O", 0.5017, 0.3281, 0.9151], ["Ge", 0.4106, 0.0982, 0.6221], ["Ge", 0.996, 0.8252, 0.95], ["O", 0.8973, 0.1762, 0.9034], ["Ge", 0.4117, 0.486, 0.7112], ["Ge", 0.0976, 0.9106, 0.622], ["O", 0.1367, 0.4479, 0.9184], ["Ge", 0.1606, 0.1741, 0.9494], ["Ge", 0.0836, 0.2773, 0.6989], ["O", 0.4955, 0.9764, 0.9619], ["O", 0.5133, 0.0193, 0.8342], ["O", 0.2055, 0.7185, 0.9187], ["Ge", 0.0708, 0.2873, 0.9023], ["Ge", 0.4077, 0.9708, 0.7449], ["Ge", 0.4284, 0.2609, 0.8388], ["O", 0.4986, 0.5007, 0.6022], ["O", 0.9756, 0.6037, 0.7492], ["O", 0.7316, 0.3242, 0.7673], ["Ba", 0.695, 0.1523, 0.8793], ["O", 0.1434, 0.3268, 0.8696], ["Ge", 0.2794, 0.6779, 0.8155], ["O", 0.1457, 0.835, 0.9631], ["O", 0.7487, 0.5288, 0.6367], ["O", 0.6521, 0.8046, 0.6059], ["O", 0.2314, 0.7891, 0.8321], ["O", 0.9639, 0.3462, 0.7014], ["Ge", 0.3424, 0.7526, 0.8967], ["O", 0.4437, 0.5051, 0.8807], ["Ba", 0.2109, 0.3286, 0.7844], ["O", 0.2358, 0.8305, 0.739], ["O", 0.738, 0.9263, 0.7025], ["O", 0.3387, 0.3506, 0.8354], ["O", 0.1265, 0.797, 0.6023], ["O", 0.5261, 0.4531, 0.6911], ["O", 0.4818, 0.6613, 0.7195], ["O", 0.1877, 0.6384, 0.7845], ["O", 0.7949, 0.292, 0.6478], ["O", 0.6224, 0.3028, 0.9637], ["O", 0.9703, 0.7557, 0.8632], ["O", 0.3564, 0.6756, 0.9636], ["Ge", 0.5004, 0.8272, 0.9506], ["Ge", 0.6953, 0.5035, 0.7025], ["Ba", 0.0153, 0.0066, 0.8547], ["O", 0.3831, 0.3708, 0.7387], ["O", 0.8424, 0.1033, 0.8445], ["O", 0.1207, 0.2862, 0.9658], ["Ge", 0.8412, 0.1792, 0.8148], ["O", 0.7702, 0.531, 0.7951], ["Ba", 0.2725, 0.7043, 0.6503], ["O", 0.0019, 0.5131, 0.9607], ["O", 0.2238, 0.1009, 0.759], ["O", 0.9615, 0.2649, 0.7903], ["O", 0.8409, 0.7038, 0.9646], ["O", 0.019, 0.1544, 0.6729], ["O", 0.5111, 0.2728, 0.8078], ["O", 0.7005, 0.5312, 0.7372], ["Ge", 0.3023, 0.4716, 0.8584], ["Ge", 0.88, 0.6485, 0.6582], ["O", 0.9795, 0.8229, 0.9155], ["O", 0.5329, 0.9276, 0.7344], ["Ge", 0.0629, 0.9807, 0.777], ["O", 0.423, 0.9813, 0.7804], ["O", 0.6583, 0.8468, 0.9628], ["O", 0.4989, 0.8166, 0.9151], ["O", 0.359, 0.6682, 0.6027], ["Ba", 0.7548, 0.0047, 0.6499], ["O", 0.5, 0.4853, 0.963], ["Ge", 0.5574, 0.8371, 0.7061], ["O", 0.3127, 0.6374, 0.8704], ["Ge", 0.8045, 0.509, 0.7609], ["O", 0.8701, 0.1833, 0.6053], ["O", 0.9309, 0.5374, 0.9069], ["O", 0.3086, 0.0825, 0.848], ["Ge", 0.1256, 0.7333, 0.7663], ["O", 0.5128, 0.2284, 0.6465], ["O", 0.7214, 0.594, 0.8952], ["Ba", 0.986, 0.9416, 0.707], ["O", 0.3785, 0.9162, 0.8819], ["O", 0.1588, 0.3452, 0.604], ["O", 0.2543, 0.9929, 0.6416], ["O", 0.2554, 0.4304, 0.6927], ["O", 0.4463, 0.1314, 0.731], ["Ge", 0.3182, 0.1871, 0.7298], ["O", 0.0801, 0.0734, 0.8059], ["Ge", 0.0101, 0.3482, 0.6168], ["Ge", 0.0677, 0.5528, 0.9282], ["O", 0.252, 0.5156, 0.8259], ["O", 0.9909, 0.483, 0.6027], ["O", 0.0309, 0.003, 0.9622], ["O", 0.9239, 0.9311, 0.7559], ["O", 0.4881, 0.8638, 0.6771], ["O", 0.1594, 0.1954, 0.915], ["Ge", 0.9075, 0.6738, 0.8929], ["O", 0.5645, 0.336, 0.8631], ["O", 0.0244, 0.996, 0.6051], ["O", 0.4599, 0.7733, 0.8078], ["O", 0.0695, 0.2173, 0.7313], ["O", 0.9696, 0.8209, 0.6473], ["Ge", 0.6912, 0.3475, 0.8019], ["O", 0.336, 0.1724, 0.6017], ["O", 0.3263, 0.1949, 0.9617], ["O", 0.6509, 0.3009, 0.6009], ["O", 0.7018, 0.0433, 0.7937], ["O", 0.0863, 0.8365, 0.7863], ["O", 0.4521, 0.609, 0.6494], ["Ba", 0.8175, 0.13, 0.7453], ["Ge", 0.6831, 0.3468, 0.6341], ["Ge", 0.9189, 0.4067, 0.6728], ["O", 0.999, 0.5935, 0.6666], ["Ge", 0.5285, 0.9523, 0.8027], ["O", 0.2474, 0.1566, 0.6983], ["Ge", 0.5617, 0.4508, 0.8883], ["Ge", 0.504, 0.3434, 0.9498], ["O", 0.0589, 0.405, 0.6504], ["Ge", 0.3448, 0.9433, 0.8489], ["Ba", 0.3025, 0.3136, 0.648]]}, "definitions": "The barrier for holes is the channel's valence edge less the insulator's, and that for electrons is the insulator's conduction edge less the channel's. By our own rule, the glass's valence edge passes over one filled level for every 20 anions, which in oxides usually puts it 0.2 to 0.7 eV under the highest, and with nitrogen can put it further. Its conduction edge passes over up to as many empty levels that are spread over fewer than ten atoms.", "run_times": ["r²SCAN and HSE06 on the channel's crystal (4 atoms): 11 s on 16 vCPUs (Intel Xeon).", "melt, quench and vibrations of the glass with PET-MAD, 6 runs (112 atoms): 1,061 to 2,265 s each on 4 vCPUs (AMD EPYC, Intel Xeon).", "r²SCAN relaxation of the glass in the DFT code, 6 runs (112 atoms): 229 to 1,703 s each on 16 vCPUs (Intel Xeon).", "levels of the glass in the DFT code, once with HSE06 and twice with dielectric-dependent PBE0, 6 runs (112 atoms): 592 to 1,079 s each on 16 vCPUs (Intel Xeon).", "melt and quench of the insulator on the channel with PET-MAD, 10 runs (289 atoms): 813 to 1,792 s each on 16 vCPUs (AMD EPYC, Intel Xeon).", "r²SCAN relaxation of the stack in the DFT code, 10 runs (379 atoms): 456 to 1,455 s each on 16 vCPUs (Intel Xeon)."]}